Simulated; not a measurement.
{"formula": "CsTlGa2Cl8", "space_group": "R-3", "property": "refractive index and optical absorption", "method": {"name": "r²SCAN+rVV10 by independent particles, moved to HSE06's gap, without excitons, local fields, phonons or spin–orbit coupling", "program": "dft", "known_error": "In our tests on 54 crystals with direct gaps over 1.2 eV, it missed the refractive index measured below the gap by 3% on average, while Abbe numbers were about a quarter too high, and absorption near the edge was often only half the measured."}, "notes": ["If p, d or f levels of Tl form a band edge, spin–orbit coupling mixes them, which can shrink the spread between polarisations.", "The onsets share the error of HSE06's gap. In our tests on ten halides of Tl or Pb, HSE06 without spin–orbit coupling missed the measured gap by 0.3 eV on average, either way.", "In our tests on five halides of Tl or Pb, HSE06's gap with the coupling was 0.4 to 1.0 eV narrower than the measured one.", "Coordinates of k are in the reciprocal axes of the conventional cell.", "The remaining notes are on the crystal's structure and ground state.", "Without spin–orbit coupling, the gap in r²SCAN+rVV10 of a halide of Tl or Pb is typically about 10% too narrow.", "With spin–orbit coupling a gap in r²SCAN+rVV10 is usually too narrow, so it needn't be nearer the real one than the gap without."], "caution": "Some of these results are doubtful; see the notes after them.", "values": {"refractive_index_at_long_wavelengths": 1.73, "electronic_permittivity": 3.0, "refractive_index_at_589_nm": 1.76, "birefringence_at_long_wavelengths": 0.004, "birefringence_at_589_nm": 0.005, "abbe_number": 37, "onset_of_direct_absorption_at_1_per_μm_eV": 5.48, "onset_above_band_gap_eV": 0.09, "onset_of_direct_absorption_at_10_per_μm_eV": 5.86, "direct_absorption_at_589_nm_per_μm": 0, "efficiency_of_an_ideal_solar_cell_0.5_μm_thick_by_direct_absorption_percent": 0.0}, "structure": {"cell": {"a": 6.714, "c": 27.928}, "sites": [["Cs", "3a", 0, 0, 0], ["Tl", "3b", 0, 0, 0.5], ["Ga", "6c", 0, 0, 0.2564], ["Cl", "6c", 0, 0, 0.3345], ["Cl", "18f", -0.0005, 0.399, 0.4367]], "relaxed_in": "r²SCAN+rVV10", "starting_structure": "a calculated one from the Alexandria database"}, "ground_state": {"method": "r²SCAN+rVV10", "program": "dft", "energy_above_hull_meV_per_atom": 7, "magnetic_order": "none"}, "notes_on_the_results": {"notes": ["Every transition is moved up by 0.72 eV, which makes the least direct gap 5.44 eV, as in HSE06. The band gap in HSE06 is 5.39 eV, and without phonons nothing is absorbed between the two.", "The transition across r²SCAN+rVV10's least direct gap, at the zone-boundary point k = (0, 0, 1.5), is allowed: its Kane energy 2|p|²/m is 1.16 eV, as a mean over polarisations (0.00 across c and 3.5 along c).", "Some polarisation reaches 1 per μm at 5.44 eV, and at 5.72 eV all of them do, a spread of 0.28 eV. By axis, it is first reached at 5.72 eV across c and 5.44 eV along c.", "Up to 12 eV, the mean ε₂, smoothed by 0.1 eV, has peaks of 1.4 at 6.1 eV, 3.6 at 6.9 eV and 4.4 at 9.7 eV.", "Spin–orbit coupling, which is left out, narrows the least direct gap by 0.16 eV, and may move the onsets by as much."]}, "run_times": {"this_property": ["HSE06 single point with band energies (12 atoms, 16 k-points, bands at 3 k-points): 21 s on 16 vCPUs (Intel Xeon).", "r²SCAN+rVV10 single point with independent-particle optics (12 atoms, 49 k-points, 116 bands, k·p interpolation between the k-points): 51 s on 4 vCPUs (Intel Xeon).", "r²SCAN+rVV10 single point with independent-particle optics (12 atoms, 49 k-points, 1 k-point for the optics, 36 empty bands): 58 s on 4 vCPUs (Intel Xeon).", "Together these used 13 vCPU-minutes."]}}